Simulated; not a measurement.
{"formula": "K2PdBrCl3", "space_group": "Amm2", "property": "relaxed structure and formation energy", "method": {"name": "r²SCAN+rVV10", "program": "dft"}, "notes": ["A learned potential took the relaxation's first steps, and DFT finished it. No distortion of lower symmetry was looked for, except any that an order of spins or orbitals brings, so the crystal may be unstable against one.", "The hull is built from a list of measured and predicted phases of these elements, in the same method. Most of those were relaxed by a learned potential and then loosely by DFT, which in a few left the potential's cell as it was.", "In our tests the cohesive energies of 22 transition metals missed by 0.4 eV per atom on average, and a compound carries its elements' errors in proportion.", "A label such as Cl1 counts that element's sites, in the structure's order.", "The formation energy is relative to bcc K, fcc Pd (ferromagnetic in r²SCAN+rVV10, unlike the real metal; the moments lower that metal by about 10 meV per Pd atom), solid Br₂ and Cl₂ molecules.", "Our list of phases has no other structure of this formula, so none was compared.", "The relaxed crystal is itself among the listed phases, one from the Materials Project.", "In our tests on compounds of Rh, Ir, Pd, Pt or Au with oxygen or a halogen, the gap in r²SCAN+rVV10 was typically 30 to 50% narrower than HSE06's, which may itself be too wide."], "structure": {"cell": {"a": 4.062, "b": 10.299, "c": 9.721}, "sites": [["K", "4d", 0, 0.2394, 0], ["Pd", "2b", 0.5, 0, 0.2517], ["Br", "2b", 0.5, 0, 0.5024], ["Cl", "2b", 0.5, 0, 0.0113], ["Cl", "4e", 0.5, 0.2249, 0.2514]], "relaxed_in": "r²SCAN+rVV10", "before_relaxation": {"source": "a calculated one from the Materials Project", "space_group": "Amm2", "cell": {"a": 4.262, "b": 10.322, "c": 10.269}, "sites": [["K", "4d", 0, 0.2434, 0], ["Pd", "2b", 0.5, 0, 0.2481], ["Br", "2b", 0.5, 0, 0.4868], ["Cl", "2b", 0.5, 0, 0.0194], ["Cl", "4e", 0.5, 0.2262, 0.2484]]}}, "values": {"formation_energy_eV_per_atom": -1.574, "energy_above_hull_meV_per_atom": 1, "cohesive_energy_eV_per_atom": 3.25, "band_gap_eV": 1.51, "gap_is_direct": true, "least_direct_gap_eV": 1.51, "density_g_per_cm3": 3.03, "volume_Å3_per_atom": 29.04, "magnetic_order": "none", "dimensions_of_bonding": 3, "is_polar": true, "nearest_neighbours_Å": {"Pd–Cl": 2.32, "Pd–Br": 2.44, "K–Cl": 3.18}, "neighbours": {"K": "6 Cl (4 at 3.18 and 2 at 3.20 Å) and 2 Br at 3.37 Å [KCl₆Br₂ cube]", "Pd": "3 Cl (2 at 2.32 and 1 at 2.34 Å) and 1 Br at 2.44 Å [PdCl₃Br square]", "Br": "1 Pd at 2.44 Å and 4 K at 3.37 Å", "Cl1": "1 Pd at 2.34 Å and 4 K at 3.20 Å", "Cl2": "1 Pd at 2.32 Å and 4 K at 3.18 Å"}, "lowest_mixture_of_other_formulas": [{"formula": "K2PdCl4", "space_group": "P4/mmm", "share_of_atoms": 0.5, "formation_energy_eV_per_atom": -1.659, "structure_is_from": "the Materials Project"}, {"formula": "K2PdBr2Cl2", "space_group": "Cmmm", "share_of_atoms": 0.5, "formation_energy_eV_per_atom": -1.492, "structure_is_from": "OQMD"}], "energy_above_that_mixture_meV_per_atom": 1}, "notes_on_the_results": {"notes": ["No moments survive from a start with parallel spins.", "The band gap is direct, at the zone-boundary point k = (0, 1, 0). Here k is in the reciprocal axes of the conventional cell."], "on_the_method": {"known_error": "On compounds with a large volume per atom in our tests, it missed measured formation enthalpies by 0.06 eV per atom and volumes by 1.7% on average. Its competing phases and elements may have used any of our builds. Put on one zero, their energies agreed within 0.13 meV per atom in nine of ten, but about one magnetic run in fifty ended in another state."}}, "run_times": {"relaxation_and_ground_state": ["r²SCAN+rVV10 single point, 2 runs (7 atoms): 10 s (192 k-points) and 15 s (48 k-points, spin-polarised) on 4 vCPUs.", "r²SCAN+rVV10 relaxation (7 atoms, 48 k-points, 6 steps): 16 s on 4 vCPUs (Intel Xeon).", "r²SCAN+rVV10 single point with band energies, 2 runs (7 atoms, 48 k-points): 9 s (bands at 9 k-points) and 10 s (bands at 68 k-points) on 4 vCPUs.", "Together these used 4.0 vCPU-minutes."]}}